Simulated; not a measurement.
{"formula": "CaPt4P6", "space_group": "C2/c", "property": "electric field gradients and quadrupole couplings", "method": {"name": "r²SCAN", "program": "dft", "known_error": "In our tests on 74 crystals, 83 quadrupole couplings of various elements lay typically 10% from the measured ones, and within 25% four times in five, though small ones can be far off."}, "notes": ["The gradients are for atoms at rest. Vzz is the tensor's principal value of largest size. A coupling is the size of eQVzz/h, for the isotope's tabulated quadrupole moment Q (Stone, IAEA, INDC(NDS)-0833, 2021). A site's number counts its element's sites in the structure's order.", "Spin–orbit coupling is left out, which can move the gradients at and beside Pt. In our tests it moved some heavy elements' by next to nothing, and Bi's in Bi₂Se₃ by over half."], "caution": "Some of these results are doubtful; see the notes after them.", "values": {"sites": {"Ca": {"Vzz_1e21_V_per_m2": -1.58, "asymmetry": 0.44, "Vzz_axis": "along a", "isotope": "43Ca", "quadrupole_coupling_size_MHz": 1.56, "highest_NQR_line_MHz": 0.327}, "Pt1": {"Vzz_1e21_V_per_m2": null}, "Pt2": {"Vzz_1e21_V_per_m2": null}, "Pt3": {"Vzz_1e21_V_per_m2": null}, "P1": {"Vzz_1e21_V_per_m2": 3.78, "asymmetry": 0.3}, "P2": {"Vzz_1e21_V_per_m2": 3.55, "asymmetry": 0.48}, "P3": {"Vzz_1e21_V_per_m2": 3.45, "asymmetry": 0.28}}}, "structure": {"cell": {"a": 8.194, "b": 7.996, "c": 11.469, "beta": 90.79}, "sites": [["Ca", "4e", 0, 0.0905, 0.25], ["Pt", "4a", 0, 0, 0], ["Pt", "4b", 0, 0.5, 0], ["Pt", "8f", 0.218, 0.2113, 0.7502], ["P", "8f", 0.1103, 0.4816, 0.6948], ["P", "8f", 0.1374, 0.2465, 0.9483], ["P", "8f", 0.2482, 0.3638, 0.4461]], "relaxed_in": "r²SCAN", "starting_structure": "a guess, made by putting other elements into another crystal's structure, and relaxing or resizing it with learned potentials"}, "ground_state": {"method": "r²SCAN", "program": "dft", "energy_above_hull_meV_per_atom": 0, "magnetic_order": "none"}, "notes_on_the_results": {"notes": ["In 10²¹ V/m², Vzz comes out as +60.6 (asymmetry 0.32) at Pt1, −6.44 (asymmetry 0.40) at Pt2 and +56.8 (asymmetry 0.18) at Pt3. That isn't given as a value, since it's what is left of large parts that cancel, on which our codes have disagreed.", "The remaining notes are on the crystal's structure and ground state.", "In r²SCAN, a gap as narrow as this crystal's is often half the real one, or less."]}, "run_times": {"this_property": ["r²SCAN single point with electric field gradients (22 atoms, 100 k-points): 15 s on 16 vCPUs (AMD EPYC)."]}}